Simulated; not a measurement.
{"film": "amorphous In–Ga oxide (In:Ga = 3:1)", "defect": "an oxygen vacancy", "method": "Plane-wave PAW DFT in VASP 6.6.1, with the potentials In_d, Ga_d_GW, Zn, O and H, at 450 eV, in a periodic amorphous cell of about 72 metal atoms, made self-consistent at the one k-point (¼, ¼, ¼). Each run begins with a rough one in PBEsol, which in a charged cell gives a BRMIX warning, as it starts from neutral atoms. Every run is a single point at a structure that r²SCAN relaxed in our DFT code, in a cell that a learned potential had quenched. A defect's structure is a minimum from a search about one site. It needn't be the lowest there, nor its charge the stable one. The cell has one defect for about 100 O, and a uniform background cancels any charge. Its O are matched to the perfect film's by the least movement, which also names any vacant site, and a distance from the defect is from the nearest of that site and its H. The O K edge is the absorption of X-rays by one O's 1s electron, in the dipole approximation, as the mean of three polarisations. The cell is made self-consistent, without spin, with a whole 1s electron or half of one taken from that O and from the cell, in the meta-GGA r²SCAN or LAK. With that density held, the empty levels are found at four special k-points. A line's energy is its level, plus the cost in total energy of the whole hole in the same functional, plus one constant for each method, which puts crystalline ZnO's highest peak at 537.6 eV, the median of seven published spectra, which span 1.1 eV. Lines are Gaussians, 1 eV wide at half height, and there are no vibrations or excitations of a second electron. Everything is for 528 to 548 eV. The edge is where the cross-section first reaches 0.25 Mb, the mean energy is weighted by it, and a peak is a maximum that stands out by 3% of the highest. An initial-state shift is the depth of r²SCAN's 1s level with no hole, less the mean in the perfect cell. For that, the levels of the half of the atoms that lie furthest from the defect are aligned with the perfect cell's. The O is the hydroxyl's, or at a vacancy the one within 4 Å whose level the vacancy changes most, up or down. It's compared with the O at the same site of the perfect film. A film's spectrum would be the mean over all its O. The initial-state shifts aren't corrected for the charged defect's periodic images or background. In, Ga and Zn count as bonded to O within 2.65, 2.35 and 2.5 Å, and to H within 2.45, 2.2 and 2.25, and H to O within 1.3.", "film's_making": "The film is modelled by 8 cubic, periodic and stoichiometric cells of 180 atoms, with no surface and no hydrogen of their own. A learned potential cooled each from a melt, at 10 K/ps from 1,900 to 700 K, at no pressure. r²SCAN relaxed the cells to zero pressure, though a cube keeps a shear stress of about 1 GPa, and aged them: it put a vacancy (neutral, and +2) or a proton at each O, or a hydride beside each metal atom, relaxed, undid that and relaxed again, and kept any form that was over 0.04 eV lower with no O–O or metal–metal bond. A wider search can still find lower ones. A sputtered or ALD film isn't made so, and its structure may differ.", "known_errors": "At three sites in r²SCAN with a whole hole, a 3×3×3 mesh in place of the four k-points changed the cross-section by 1% on average, and moved the edge and peaks by at most 0.1 eV, though a faint peak can come or go. No larger cell was tried, and no second code has repeated a spectrum.", "lab_check": "Six measured peaks of crystalline β-Ga₂O₃, In₂O₃ and Mg(OH)₂ were compared with our nearest ones. On the scale that we had fixed beforehand, from the highest peaks of ZnO and MgO, r²SCAN's with a whole hole were 1.0 eV off on average, or 30% of the peaks' spacing, which misses our bar of 15%. That matched different peaks of MgO, so after seeing the spectra we set the scale here on ZnO alone. On it the miss is 0.5 eV (15%) with a whole hole in either functional, which is no fresh test. Half a hole does as well on the oxides, but gives no separate first peak in the hydroxide. The heights weren't checked, and we found no measured spectrum of a film like these or of a defect.", "series": "O K edges: oxygen vacancies in amorphous In–Ga oxide (In:Ga = 3:1)", "cell": {"name": "cell 6, site 151", "atoms_with_no_defect": "In54 Ga18 O108", "side_Å": 13.28, "film's_density_g/cm³": 6.51}, "charge": "+2", "metals_about_the_vacant_site_in_the_perfect_film": "In2Ga", "atoms_within_4_Å_of_the_defect_or_described_below,_by_their_numbers_in_this_cell,_xyz_in_Å": "the vacant site: 0.00 0.00 0.00; O 155: -0.99 -1.51 1.23; In 33: -0.73 0.55 2.07; Ga 58: 0.39 -2.23 -0.15; O 114: 0.33 2.07 1.10; In 30: -1.16 0.99 -1.85; O 80: 0.60 2.02 -1.75; O 84: 1.79 -1.96 1.00; O 120: -1.26 -2.40 -1.21; O 79: -3.00 0.07 -1.06; Ga 61: 1.60 2.77 -0.33; O 107: 1.50 -2.36 -1.85; O 148: -0.31 -0.34 -3.32; O 100: 1.46 0.68 2.97; In 16: -2.92 -1.79 0.03; In 9: 2.91 -0.44 1.87; O 76: -2.64 1.36 1.82; O 159: -2.05 2.81 -0.84; Ga 70: 1.54 2.57 2.52; O 158: -1.23 -0.64 3.75; Ga 62: -1.21 -2.32 3.02", "about_this_form": ["The perfect film here is a lower form of the cell, to which the search for this defect led.", "The film doesn't go back once this defect is undone, so its changes include a lasting rearrangement."], "O": "atom 155", "is": "the most changed O within 4 Å", "neighbours_(and_how_many_O_each_metal_has)": "Ga at 1.98 Å (4 O), Ga at 2.08 Å (5 O), In at 2.24 Å (5 O), In at 2.29 Å (5 O)", "from_the_defect_Å": 2.19, "in_the_perfect_film": "Ga at 1.86 Å (4 O), Ga at 2.09 Å (6 O), In at 2.19 Å (6 O), In at 2.40 Å (6 O)", "moved_from_there_Å": 0.45, "initial-state_shift_in_r²SCAN_eV": 0.68, "of_which_the_change_from_the_perfect_film_eV": 0.86, "absorption_in_the_perfect_film": {"cross-section_in_Mb_at_every_0.5_eV_from_528_eV": {"r²SCAN, whole hole": "0.00 0.00 0.00 0.00 0.00 0.02 0.05 0.14 0.29 0.51 0.72 0.77 0.70 0.69 0.75 0.74 0.72 0.76 0.84 0.82 0.76 0.81 0.94 0.96 0.78 0.55 0.47 0.51 0.52 0.44 0.35 0.29 0.26 0.28 0.30 0.33 0.36 0.38 0.34 0.29 0.29", "r²SCAN, half a hole": "0.00 0.00 0.00 0.00 0.02 0.05 0.10 0.20 0.33 0.54 0.71 0.70 0.62 0.66 0.76 0.76 0.76 0.85 0.90 0.85 0.86 0.97 1.20 1.25 0.98 0.71 0.66 0.73 0.73 0.58 0.43 0.35 0.35 0.36 0.36 0.39 0.43 0.40 0.35 0.33 0.36", "LAK, whole hole": "0.00 0.00 0.00 0.00 0.00 0.02 0.06 0.15 0.30 0.50 0.69 0.75 0.70 0.69 0.75 0.74 0.70 0.73 0.78 0.76 0.72 0.77 0.87 0.90 0.75 0.54 0.48 0.51 0.50 0.42 0.34 0.28 0.26 0.27 0.30 0.32 0.36 0.38 0.33 0.29 0.29"}, "peaks_in_eV_(and_Mb)": {"r²SCAN, whole hole": "533.3 (0.77), 535.1 (0.76), 537.1 (0.85), 539.3 (0.98), 541.8 (0.52), 546.4 (0.38)", "r²SCAN, half a hole": "533.2 (0.73), 536.9 (0.90), 539.3 (1.28), 541.7 (0.75), 546.0 (0.43)", "LAK, whole hole": "533.4 (0.75), 535.1 (0.75), 537.1 (0.79), 539.3 (0.91), 541.7 (0.52), 546.4 (0.38)"}, "edge_eV": {"r²SCAN, whole hole": 531.89, "r²SCAN, half a hole": 531.72, "LAK, whole hole": 531.86}, "mean_energy_eV": {"r²SCAN, whole hole": 538.62, "r²SCAN, half a hole": 538.89, "LAK, whole hole": 538.62}}, "absorption_with_the_defect": {"cross-section_in_Mb_at_every_0.5_eV_from_528_eV": {"r²SCAN, whole hole": "0.00 0.00 0.00 0.00 0.00 0.01 0.06 0.18 0.41 0.68 0.92 1.08 1.05 0.83 0.63 0.62 0.74 0.77 0.68 0.69 0.70 0.67 0.69 0.70 0.66 0.57 0.46 0.39 0.36 0.36 0.35 0.32 0.29 0.27 0.27 0.29 0.29 0.32 0.38 0.42 0.40", "r²SCAN, half a hole": "0.00 0.00 0.00 0.00 0.01 0.04 0.12 0.27 0.43 0.62 0.85 1.00 1.04 1.00 0.89 0.84 0.85 0.80 0.78 0.83 0.84 0.88 0.88 0.86 0.85 0.74 0.60 0.51 0.48 0.45 0.42 0.39 0.34 0.32 0.32 0.32 0.33 0.39 0.43 0.43 0.42", "LAK, whole hole": "0.00 0.00 0.00 0.00 0.00 0.02 0.08 0.22 0.44 0.68 0.89 1.05 1.03 0.79 0.60 0.61 0.72 0.74 0.66 0.66 0.66 0.64 0.67 0.67 0.60 0.52 0.44 0.38 0.35 0.35 0.35 0.32 0.29 0.26 0.26 0.29 0.30 0.32 0.38 0.41 0.40"}, "peaks_in_eV_(and_Mb)": {"r²SCAN, whole hole": "533.7 (1.10), 536.3 (0.78), 539.3 (0.71)", "r²SCAN, half a hole": "534.0 (1.04), 538.8 (0.89)", "LAK, whole hole": "533.7 (1.07), 536.3 (0.76), 539.2 (0.68)"}, "edge_eV": {"r²SCAN, whole hole": 531.68, "r²SCAN, half a hole": 531.45, "LAK, whole hole": 531.58}, "mean_energy_eV": {"r²SCAN, whole hole": 538.26, "r²SCAN, half a hole": 538.41, "LAK, whole hole": 538.23}}, "change_from_the_perfect_film_eV": {"edge": {"r²SCAN, whole hole": -0.2, "r²SCAN, half a hole": -0.28, "LAK, whole hole": -0.28}, "mean energy": {"r²SCAN, whole hole": -0.37, "r²SCAN, half a hole": -0.48, "LAK, whole hole": -0.39}}, "run_times": ["r²SCAN ground state, with core levels and field gradients, in VASP, 2 runs (179 to 180 atoms): 493 to 709 s each on 16 vCPUs (AMD EPYC, Intel Xeon).", "r²SCAN single point with a core hole, and its absorption at that density, in VASP, 2 runs (179 to 180 atoms): 2,512 to 2,560 s each on 16 vCPUs (AMD EPYC).", "r²SCAN single point with half a core hole, and its absorption at that density, in VASP, 2 runs (179 to 180 atoms): 2,997 to 3,583 s each on 16 vCPUs (AMD EPYC).", "LAK single point with a core hole, and its absorption at that density, in VASP, 2 runs (179 to 180 atoms): 3,049 to 3,717 s each on 16 vCPUs (AMD EPYC, Intel Xeon).", "LAK ground state, with core levels and field gradients, in VASP, 2 runs (179 to 180 atoms): 802 to 1,250 s each on 16 vCPUs (AMD EPYC, Intel Xeon)."]}